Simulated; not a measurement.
{"formula": "CrAsSe", "space_group": "P2_13", "property": "electric field gradients and quadrupole couplings", "method": {"name": "r²SCAN", "program": "dft", "known_error": "In our tests on 74 crystals, none a known magnet or with a U, 83 quadrupole couplings lay typically 10% from the measured ones, but small ones can be far off, and in four salts with nearly degenerate d orbitals Fe's Mössbauer splittings were mostly 1.6 to 3 times too large."}, "notes": ["The gradients are for atoms at rest. Vzz is the tensor's principal value of largest size. A coupling is the size of eQVzz/h, for the isotope's tabulated quadrupole moment Q (Stone, IAEA, INDC(NDS)-0833, 2021).", "The gradients are those of the magnetic state, whose order, uneven filling of the orbitals or slight distortion can give a site a gradient or an asymmetry that the structure's symmetry forbids. Where it makes a site's atoms differ, the largest is given. An NQR line leaves out the hyperfine field of that order, which would split it.", "The remaining notes are on the crystal's structure and ground state.", "r²SCAN can choose the wrong magnetic order, or give one to a crystal that really has none."], "caution": "The crystal's structure or ground state is in some doubt; see the notes after the results.", "values": {"sites": {"Cr": {"Vzz_1e21_V_per_m2": -0.26, "asymmetry": 0.0, "isotope": "53Cr", "quadrupole_coupling_size_MHz": 0.96, "highest_NQR_line_MHz": 0.48}, "As": {"Vzz_1e21_V_per_m2": 34.8, "asymmetry": 0.0, "Vzz_axis": "along ⟨111⟩ (towards a neighbouring Se)", "isotope": "75As", "quadrupole_coupling_size_MHz": 262, "highest_NQR_line_MHz": 131}, "Se": {"Vzz_1e21_V_per_m2": 24.0, "asymmetry": 0.0}}}, "structure": {"cell": {"a": 6.126}, "sites": [["Cr", "4a", 0.0024, 0.0024, 0.0024], ["As", "4a", 0.6161, 0.6161, 0.6161], ["Se", "4a", 0.3875, 0.3875, 0.3875]], "relaxed_in": "r²SCAN", "starting_structure": "a calculated one from the Alexandria database"}, "ground_state": {"method": "r²SCAN", "program": "dft", "energy_above_hull_meV_per_atom": 39, "magnetic_order": "ferromagnetic"}, "notes_on_the_results": {"notes": ["Among the atoms of As, Vzz lies along 4 different directions.", "By Löwdin's projections, As's p orbital along the axis of Vzz holds 0.84 electrons, and the two across it 1.37 each on average. These counts move charge from anions to cations, so they compare only between sites with like neighbours, and to about 0.03 electron. In our tests such counts followed large changes of a gradient, but not always those of about 10%.", "The remaining notes are on the crystal's structure and ground state.", "Without a U, the gap in r²SCAN of a compound with moments on an open d shell can be several times too narrow."]}, "run_times": {"this_property": ["r²SCAN single point with electric field gradients (12 atoms, 250 k-points, spin-polarised): 68 s on 4 vCPUs (AMD EPYC).", "r²SCAN single point (12 atoms, 250 k-points, spin-polarised): 87 s on 4 vCPUs (AMD EPYC).", "Together these used 10 vCPU-minutes."]}}